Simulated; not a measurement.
{"formula": "Li2CoGeS4", "space_group": "Pc", "property": "electronic permittivity and Born charges", "method": {"name": "HSE06 perturbation theory, with the ions held, on the structure from r²SCAN, in its magnetic order", "program": "dft", "known_error": "In our tests of HSE06 on 15 magnetic insulators, beside four in which it gave no value or didn't finish, the electronic permittivity was typically 6% from the measured one, and no crystal's mean error was much over 10%, except in two compounds of Eu, whose values were 20 and 51% too high."}, "notes": ["The indices and the reflectance, at normal incidence, hold well below the gap and above the vibrations, and the polarisability is by Clausius and Mossotti's relation. A single permittivity is a mean over directions, and the single index and the reflectance follow from the mean electronic permittivity. The principal indices are listed lowest first, and the birefringence is their spread.", "Tensors have x along a and y in the plane of a and b, and a Born tensor is that of the atom at its site's listed position, with a row for each direction of the field. An element's sites are numbered in the structure's order.", "The structure's stability wasn't tested in HSE06.", "The remaining notes are on the crystal's structure and ground state.", "r²SCAN can choose the wrong magnetic order, or give one to a crystal that really has none."], "caution": "The crystal's structure or ground state is in some doubt; see the notes after the results.", "structure": {"cell": {"a": 6.215, "b": 6.517, "c": 9.993, "beta": 128.37}, "sites": [["Li", "2a", 0, 0.1587, 0], ["Li", "2a", 0.2518, 0.331, 0.7559], ["Co", "2a", 0.7422, 0.3227, 0.2477], ["Ge", "2a", 0.494, 0.1767, 0.5021], ["S", "2a", 0.1271, 0.1913, 0.4937], ["S", "2a", 0.3919, 0.3198, 0.2673], ["S", "2a", 0.6178, 0.1478, 0.0121], ["S", "2a", 0.8394, 0.3428, 0.7341]], "relaxed_in": "r²SCAN", "starting_structure": "a calculated one from the Materials Cloud three-dimensional crystals database, as copied in the data set Massive Atomic Diversity"}, "values": {"electronic_permittivity": 4.7, "refractive_index": 2.17, "principal_refractive_indices": [2.131, 2.185, 2.186], "birefringence": 0.055, "reflectance_below_the_gap": 0.136, "electronic_polarisability_Å3_per_formula_unit": 20.9, "electronic_permittivity_tensor": [[4.78, 0, 0.03], [0, 4.77, 0], [0.03, 0, 4.54]], "born_charges_e": [{"site": "Li1", "mean": 1.06, "tensor": [[1.07, -0.14, 0.06], [0.06, 0.95, -0.1], [-0.06, 0.02, 1.16]]}, {"site": "Li2", "mean": 1.03, "tensor": [[1.04, 0.02, -0.13], [-0.02, 0.99, -0.19], [0.14, 0.06, 1.05]]}, {"site": "Co", "mean": 1.64, "tensor": [[1.74, -0.21, 0.3], [-0.01, 1.73, 0.38], [-0.2, -0.18, 1.46]]}, {"site": "Ge", "mean": 2.87, "tensor": [[2.94, 0.18, -0.41], [-0.11, 2.92, 0.48], [0.45, -0.29, 2.73]]}, {"site": "S1", "mean": -1.61, "tensor": [[-2.13, 0.11, -0.23], [0.09, -1.21, 0], [-0.33, 0.19, -1.48]]}, {"site": "S2", "mean": -1.67, "tensor": [[-1.9, -0.14, 0.45], [-0.09, -1.33, 0.06], [0.26, 0.32, -1.79]]}, {"site": "S3", "mean": -1.65, "tensor": [[-1.37, -0.07, 0.13], [-0.15, -2.17, -0.23], [-0.01, -0.35, -1.41]]}, {"site": "S4", "mean": -1.67, "tensor": [[-1.39, -0.05, -0.17], [0, -1.89, -0.4], [-0.25, -0.42, -1.73]]}]}, "ground_state": {"method": "r²SCAN", "program": "dft", "energy_above_hull_meV_per_atom": 0, "magnetic_order": "antiferromagnetic"}, "notes_on_the_results": {"notes": ["The remaining notes are on the crystal's structure and ground state.", "Without a U, the gap in r²SCAN of a compound with moments on an open d shell can be several times too narrow."]}, "run_times": {"this_property": ["HSE06 single point (32 atoms, 12 k-points, spin-polarised): 99 s on 16 vCPUs (AMD EPYC).", "HSE06 DFPT permittivity and Born charges with their ground state (32 atoms, 12 k-points, further k-points of its own for the field's response, spin-polarised): 14 min on 32 vCPUs (AMD EPYC).", "Together these used 8.1 vCPU-hours."]}}